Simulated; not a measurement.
{"formula": "AgGaSn3", "space_group": "C2/m", "property": "band gap", "method": {"name": "HSE06, without phonons or spin–orbit coupling", "program": "dft", "known_error": "In our tests HSE06 closed several narrow gaps, of up to 0.3 eV, and an optical one of 0.75 eV. A zero can also be false where the real crystal has a lower symmetry."}, "notes": ["The remaining notes are on the crystal's structure and ground state.", "r²SCAN puts grey tin, the reference for Sn, about 0.1 eV per atom too far below white tin, the metal (against the real difference in Mehl et al., arXiv:2010.07168). So a metal's formation energy can be about 0.1 eV too high for each Sn atom, as our fit to measured intermetallics also finds, with a wide scatter. That changes its energy above the hull only where elemental Sn is a competing phase."], "values": {"band_gap_eV": 0.0, "band_gap_with_spin_orbit_eV": null}, "structure": {"cell": {"a": 9.748, "b": 9.54, "c": 6.632, "beta": 123.88}, "sites": [["Ag", "4i", 0.2213, 0, 0.3341], ["Ga", "4i", 0.4636, 0, 0.2592], ["Sn", "4i", 0.1201, 0, 0.8279], ["Sn", "8j", 0.1723, 0.2992, 0.2284]], "relaxed_in": "r²SCAN", "starting_structure": "a calculated one from the Alexandria database"}, "ground_state": {"method": "r²SCAN", "program": "dft", "energy_above_hull_meV_per_atom": 179, "band_gap_eV": 0.0, "band_gap_with_spin_orbit_eV": 0.0, "magnetic_order": "none"}, "notes_on_the_results": {"notes": ["HSE06 with spin–orbit coupling wasn't run, since so plain a metal would have no gap with it either."]}, "run_times": {"this_property": ["HSE06 single point with band energies (10 atoms, 60 k-points, bands at 10 k-points): 40 s on 16 vCPUs (Intel Xeon)."]}}